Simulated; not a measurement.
{"step": "C2H5* → CH3* + CH2*", "face": "Mo₅Si₃(110)", "about": "Part of a network of reactions for the thermal atomic layer deposition of Mo5Si3 on itself. The slab was cut from the crystal at rev-vdW-DF2's lattice (a = 9.661, c = 4.905 Å), and is 6.8 Å thick, with its lowest 39% of atoms held and Si outermost. In rev-vdW-DF2 it had the lowest surface energy of 18 endings of 3 low-index faces that aren't polar, each in its smallest cell, at chemical potentials midway between those of the film's equilibria with its two neighbouring solids. In rev-vdW-DF2's tests of this slab with Cl, CO and an adatom, a finer k-mesh than the energies' moved an energy of adsorption by up to 0.01 eV (0.7%), a wider cell (where the site was the same) by 0.010 eV (0.5%), and more held layers by 0.11 eV (5.8%), where the percentages are of those energies' mean size.", "method": "Plane-wave PAW DFT in our DFT code. rev-vdW-DF2 made the structures and vibrations, from starts that learned potentials proposed, and r²SCAN+rVV10, optB88-vdW and RPBE are single points on those structures. optB88-vdW is close kin to rev-vdW-DF2, so their agreement shows little, and RPBE has no dispersion, so it binds large fragments too weakly. A star marks what is adsorbed. Each fragment is alone in its cell on a clean face, where a film that grows is crowded and rough. Energies are electronic, with no zero-point energy unless they say so. The slab is Mo30Si24, with its lowest 21 atoms held, in a cell of 1.01 nm² by 25 Å, with a dipole correction. Its k-mesh is 2×2 shifted for structures and 3×3 for energies, which are extrapolated from a Gaussian smearing of 0.2 eV. Each energy had a search for lower electronic states. rev-vdW-DF2's also tested for a magnet, and the other methods have spin only where it found one. Wavenumbers are with the slab held still, so by the reduced mass the stretch of a bond to one of its atoms is too low, by up to about half where that atom is much the lighter. Reactants and products are each at their lowest found, and apart, from runs that aren't among those timed here. Atoms count as bonded within 1.22 times the sum of their covalent radii plus 0.1 Å, and hollows of different stacking aren't told apart.", "search": "The learned potential PET-MAD began 18 scans and 40 guesses with the bonds half made, and refined the lowest, which it also tried at 24 other places. Another learned potential climbed from 32 copies of the lowest tops. DFT tried 2 of the lowest paths, and a lower one may exist. Moves between sites and conformers are taken to be faster than the step. One calculator jumped between all these structures, which is the likely cause of any warning on its trajectory's energy.", "known_errors": ["Against 15 barriers of small molecules on Ru, Rh, Ir and NiAl, derived from measurements (three are those of functionals that match molecular beams, one of them RPBE), the mean absolute error was 0.41 eV (46% of the mean size) in rev-vdW-DF2, 0.50 (55%) in r²SCAN+rVV10, 0.35 (39%) in optB88-vdW and 0.16 (18%) in RPBE. On average rev-vdW-DF2 put the 7 from the gas 0.56 eV (77%) too low, the 5 splittings on the surface 0.29 eV (31%) too low and the 3 recombinations 0.28 eV (22%) too high. In rev-vdW-DF2, 29 differences between them of over 0.2 eV (0.87 on average) were 58% off, and 86% had the right sign. So rev-vdW-DF2 missed our pass mark (0.2 eV and 25%, with differences under 50% off and 85% right in sign). RPBE met it. Trends between faces are barely tested. No measured case had a halogen, a precursor or a large ligand, or was on Mo or a silicide.", "A random 162 steps were searched again on PET-MAD alone, about three times as hard and from another seed. In rev-vdW-DF2 its top was over 0.1 eV lower (about 14% of a typical barrier) in 24, and that much higher in 11. Only 10 of the lower ones were converged saddles that lead to the products, and those were at most 0.5 eV lower.", "As a test of the program alone, VASP made r²SCAN+rVV10 single points on the same structures for 1099 steps of smaller fragments without spin. Its barriers differed from our DFT code's by a mean 0.004 eV (0.6% of their mean size), and by at most 0.03."], "outcome": "The top is a saddle that was converged on DFT's forces, with a negative curvature along its mode. DFT relaxations from its two sides gave the structures before and after it. Those could stop at 0.05 eV/Å, so either may be a shelf and no true minimum.", "top_above_the_reactants_eV": {"rev-vdW-DF2": 2.16, "r²SCAN+rVV10": 2.28, "optB88-vdW": 2.25, "RPBE": 2.52, "range": "0.36 eV, 16% of their mean size (0.12 eV without RPBE)"}, "reaction_energy_eV": {"rev-vdW-DF2": -0.01, "r²SCAN+rVV10": -0.11, "optB88-vdW": 0.03, "RPBE": 0.18, "range": "0.29 eV, of values near zero (0.14 eV without RPBE)", "signs": "differ, but only by RPBE's"}, "rates": {"about": "By transition-state theory, at kT/h over the highest in free energy of the top and the two sides, with no tunnelling, diffusion or count of equivalent paths. Where two fragments meet, a constant is per site, and is to be multiplied by both coverages. The adsorbate's atoms vibrate harmonically on a rigid slab, with imaginary modes and those under 50 cm⁻¹ raised to that, which understates the entropy of what is loosely bound.", "°C": [200, 300, 400], "forward": {"rev-vdW-DF2_zero_point_change_to_the_top_eV": -0.14, "rev-vdW-DF2_prefactor_over_the_top_at_300_°C_per_s": "2.1e+12", "log10_rate_constant_per_s": {"rev-vdW-DF2": [-9.3, -5.4, -2.7], "r²SCAN+rVV10": [-10.5, -6.5, -3.6], "optB88-vdW": [-10.2, -6.2, -3.4], "RPBE": [-13.0, -8.6, -5.4], "range": [3.7, 3.2, 2.7], "range_without_RPBE": [1.2, 1.1, 0.9]}}, "backward": {"rev-vdW-DF2_zero_point_change_to_the_top_eV": -0.03, "rev-vdW-DF2_prefactor_over_the_top_at_300_°C_per_s": "1.2e+13", "log10_rate_constant_per_s": {"rev-vdW-DF2": [-9.8, -5.8, -2.9], "r²SCAN+rVV10": [-12.1, -7.7, -4.6], "optB88-vdW": [-10.4, -6.2, -3.3], "RPBE": [-11.6, -7.2, -4.2], "range": [2.3, 1.9, 1.7], "range_without_RPBE": [2.3, 1.9, 1.7]}}}, "in_rev-vdW-DF2": {"apart": {"C2H5*": "C to 1 Si", "CH2*": "C to 2 Si", "CH3*": "C to 2 Mo; H to 1 Mo"}, "along_the_path": {"before": {"eV_against_the_top_on_the_structures_mesh": -2.06, "parting_C1–C4_Å": 1.53, "bonded": "C to 2 Mo; H to 1 Mo"}, "top": {"eV_against_the_top_on_the_structures_mesh": 0.0, "parting_C1–C4_Å": 2.08, "bonded": "C to 2 Mo and 1 Si; H to 1 Mo; C to 1 Mo"}, "after": {"eV_against_the_top_on_the_structures_mesh": -0.82, "parting_C1–C4_Å": 2.73, "bonded": "C to 2 Mo and 1 Si; H to 1 Mo; C to 1 Mo"}}, "at_the_top": {"bonds_to_the_slab_Å": {"C1–Mo(s)": [2.13, 2.34], "C1–Si(s)": [2.17], "H2–Mo(s)": [1.99], "C4–Mo(s)": [2.53]}, "own_bonds_Å": {"C1–H2": 1.16, "C1–H3": 1.1, "C4–H5": 1.1, "C4–H6": 1.09, "C4–H7": 1.1}, "bader_charge_e": -0.7, "bader_charges_e": {"C1": -0.69, "H2": -0.01, "H3": 0.09, "C4": -0.18, "H5": 0.03, "H6": 0.03, "H7": 0.04}, "work_function_eV": {"clean": 4.92, "with_it": 4.48}, "d_band_centre_of_the_bonded_atoms_when_clean_eV": -0.32, "largest_move_of_a_slab_atom_Å": 0.25, "wavenumbers_cm-1": "632i 122 156 247 282 314 488 656 663 788 796 942 1144 1380 1396 1479 2383 2946 2976 3032 3092", "structure_Å": "C1 0.00 0.00 0.56; H2 0.92 0.63 0.86; H3 -0.68 0.29 1.38; C4 0.59 -1.68 1.64; H5 1.34 -1.01 2.08; H6 -0.28 -1.82 2.28; H7 1.10 -2.63 1.43; Si(s) -1.12 1.11 -0.94; Mo(s) 1.72 0.47 -0.96; Mo(s) -0.15 -1.65 -0.77"}}, "run_times": ["a search for a fragment's poses with the learned potential PET-MAD (61 atoms): 134 s on 16 vCPUs (AMD EPYC).", "a search for a step's saddles with the learned potential PET-MAD (61 atoms): 1,211 s on 16 vCPUs (AMD EPYC).", "rev-vdW-DF2 search for a saddle and its ends in our DFT code, with the learned potential PET-MAD choosing the steps, 2 runs (61 atoms): 252 to 344 s each on 16 vCPUs (AMD EPYC, Intel Xeon).", "rev-vdW-DF2 relaxation of a slab in our DFT code (54 atoms): 20 s on 16 vCPUs (AMD EPYC).", "rev-vdW-DF2 single point on a slab in our DFT code, with a search for lower electronic states, 3 runs (54 to 61 atoms): 17 to 222 s each on 16 vCPUs (AMD EPYC, Intel Xeon).", "r²SCAN+rVV10 single point on a slab in our DFT code, with a search for lower electronic states, 2 runs (54 to 61 atoms): 51 to 90 s each on 16 vCPUs (AMD EPYC).", "optB88-vdW single point on a slab in our DFT code, with a search for lower electronic states, 2 runs (54 to 61 atoms): 36 to 41 s each on 16 vCPUs (AMD EPYC, Intel Xeon).", "RPBE single point on a slab in our DFT code, with a search for lower electronic states, 2 runs (54 to 61 atoms): 30 to 41 s each on 16 vCPUs (AMD EPYC, Intel Xeon).", "searches for saddles and their ends with a learned potential, and not DFT (61 atoms): 19 s on one shared H100.", "rev-vdW-DF2 force constants of an adsorbate by finite differences in our DFT code, 2 runs (61 atoms): 209 to 257 s each on 16 vCPUs (AMD EPYC, Intel Xeon)."]}